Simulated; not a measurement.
{"formula": "LiCr2O4", "space_group": "Fd-3m", "property": "band gap", "method": {"name": "HSE06, without phonons or spin–orbit coupling", "program": "The DFT code, with its own PAW data", "known_error": "In our tests on 44 magnetic insulators of 3d metals, HSE06 missed the measured gap, mostly an edge of absorption, by 0.7 eV on average, and was usually too wide."}, "notes": ["HSE06 can hold up moments and open a false gap in a compound that is really a metal, as many with one d electron or a mixed valence are.", "The remaining notes are on the crystal's structure and ground state.", "r²SCAN+U can choose the wrong magnetic order, or give one to a crystal that really has none."], "caution": "The crystal's structure or ground state is in some doubt; see the notes after the results.", "values": {"band_gap_eV": 0.9, "gap_type": null, "least_direct_gap_eV": null, "sizes_of_the_largest_moments_within_atomic_spheres_μB": {"Cr": 2.55}}, "structure": {"origin_choice": 2, "cell": {"a": 8.206}, "sites": [["Li", "8a", 0.125, 0.125, 0.125], ["Cr", "16d", 0.5, 0.5, 0.5], ["O", "32e", 0.2628, 0.2628, 0.2628]], "relaxed_in": "r²SCAN+U (U = 1 eV on Cr)", "starting_structure": "a guess, made by putting other elements into another crystal's structure, and relaxing or resizing it with learned potentials"}, "ground_state": {"method": "r²SCAN+U", "program": "dft", "energy_above_hull_meV_per_atom": 30, "band_gap_eV": 0.0, "magnetic_order": "ferromagnetic"}, "notes_on_the_results": {"notes": ["By itself the majority spin has a gap of 0.90 eV, and the minority spin one of 3.83.", "The band edges were sought over the whole zone, but the least direct gap wasn't.", "HSE06's state is the lowest that the DFT code found in a search among other orbitals, spin states and valences, in the ground state's cell and magnetic order.", "It lies 38 meV per atom below the state that HSE06 reaches without a search, which has no gap.", "That search began from the moments of a lower state that a first one had met.", "Atoms of Cr whose moments are alike in size in r²SCAN+U, at about 2.18 μB, have from 1.92 to 2.55 μB in it.", "Its electrons have less symmetry than the structure, which wasn't relaxed in that state.", "A distortion would probably widen the gap.", "Another start gave a gap of 0.81 eV on the k-mesh, and ended only 0.2 meV per atom higher, so the result hangs on a very small difference in energy.", "The search can miss a lower state, and doesn't try orders of the charges or orbitals that need a larger cell.", "The gap is from a k-mesh of 125 points, and changes by under 1% on one of 343.", "The structure was relaxed as a metal's, since r²SCAN+U leaves it no gap.", "The remaining notes are on the crystal's structure and ground state.", "The crystal comes out as a metal with its U, which suits insulators: a U favours moments, and an order of charges or orbitals that would open a gap can be missed."]}, "run_times": {"this_property": ["HSE06 single point (14 atoms, 5×5×5 k-mesh, spin-polarised): 58 s on 16 vCPUs (Intel Xeon).", "HSE06 first search for a lower state of the electrons (14 atoms, 5×5×5 k-mesh, spin-polarised): 21 min on 16 vCPUs (Intel Xeon).", "HSE06 single point from a lower state's moments (14 atoms, 5×5×5 k-mesh, spin-polarised): 68 s on 16 vCPUs (Intel Xeon).", "HSE06 search for a lower state of the electrons (14 atoms, 5×5×5 k-mesh, spin-polarised): 32 min on 16 vCPUs (Intel Xeon).", "HSE06 single point with a search for the band edges (14 atoms, 5×5×5 k-mesh, spin-polarised): 32 s on 16 vCPUs (Intel Xeon).", "HSE06 single point with a search for the band edges, on a denser k-mesh (14 atoms, 7×7×7 k-mesh, spin-polarised): 98 s on 16 vCPUs (Intel Xeon).", "Together these used 15 vCPU-hours."]}}